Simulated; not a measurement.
{"formula": "Na2LiP", "space_group": "P6_3/mmc", "property": "electric field gradients and quadrupole couplings", "method": {"name": "r²SCAN", "program": "dft", "known_error": "In our tests on 74 crystals, 83 quadrupole couplings of various elements lay typically 10% from the measured ones, and within 25% four times in five, though small ones can be far off."}, "notes": ["The gradients are for atoms at rest. Vzz is the tensor's principal value of largest size. A coupling is the size of eQVzz/h, for the isotope's tabulated quadrupole moment Q (Stone, IAEA, INDC(NDS)-0833, 2021).", "The remaining notes are on the crystal's structure and ground state.", "The gap in r²SCAN is typically 20 to 30% too narrow, by our tests."], "structure": {"cell": {"a": 4.548, "c": 8.923}, "sites": [["Na", "4f", "1/3", "2/3", 0.5862], ["Li", "2b", 0, 0, 0.25], ["P", "2c", "1/3", "2/3", 0.25]], "relaxed_in": "r²SCAN", "starting_structure": "a calculated one, made by putting other elements into a structure from the Materials Project or the Crystallography Open Database and relaxing it with the learned potential PET-OMat"}, "values": {"sites": {"Na": {"Vzz_1e21_V_per_m2": -0.4, "asymmetry": 0.0, "Vzz_axis": "along c (along its bonds to Na and P)", "isotope": "23Na", "quadrupole_coupling_size_MHz": 1.02, "highest_NQR_line_MHz": 0.508}, "Li": {"Vzz_1e21_V_per_m2": 0.31, "asymmetry": 0.0, "isotope": "7Li", "quadrupole_coupling_size_MHz": 0.297, "highest_NQR_line_MHz": 0.148}, "P": {"Vzz_1e21_V_per_m2": 2.41, "asymmetry": 0.0}}}, "ground_state": {"method": "r²SCAN", "program": "dft", "energy_above_hull_meV_per_atom": 0, "magnetic_order": "none"}, "run_times": {"this_property": ["r²SCAN single point with electric field gradients (8 atoms, 320 k-points): 3 s on 4 vCPUs (AMD EPYC)."]}}